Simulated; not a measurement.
{"film": "amorphous InGaZnO₄ of low density (4.75 g/cm³)", "defect": "an oxygen vacancy", "method": "Plane-wave PAW DFT in VASP 6.6.1, with the potentials In_d, Ga_d_GW, Zn, O and H, at 450 eV, in a periodic amorphous cell of about 72 metal atoms, made self-consistent at the one k-point (¼, ¼, ¼). Each run begins with a rough one in PBEsol, which in a charged cell gives a BRMIX warning, as it starts from neutral atoms. Every run is a single point at a structure that r²SCAN relaxed in our DFT code, in a cell that a learned potential had quenched. A defect's structure is a minimum from a search about one site. It needn't be the lowest there, nor its charge the stable one. The cell has one defect for about 100 O, and a uniform background cancels any charge. Its O are matched to the perfect film's by the least movement, which also names any vacant site, and a distance from the defect is from the nearest of that site and its H. r²SCAN and LAK are meta-GGAs, and HSE06 is a screened hybrid. A hyperfine coupling, as ESR or ENDOR sees it, is between the cell's one unpaired electron and a nucleus, with the atoms at rest, scalar relativity and no spin–orbit coupling. It has an isotropic (Fermi contact) part and a dipolar one, and its principal values include both. The core's polarisation is included for O, and left out for the metals. The nuclear g-factors are 5.586 for ¹H, −0.758 for ¹⁷O, 1.231 for ¹¹⁵In, 1.344 for ⁶⁹Ga and 0.350 for ⁶⁷Zn, from PySCF's table. An atom's spin is that within its own sphere, so the atoms' spins add up to less than one, and H's small sphere holds only about 37% of a neutral H atom's. The spread is the share of the atoms over which the spin lies, by the participation ratio of their spins' sizes. The pattern's standard deviation is that in field of all the ESR lines together, resolved splittings included, from the couplings of all the cell's In, Ga and H, taken as those isotopes, over all directions, at a g of 2 and in a much greater field. It isn't one line's width, and where one nucleus gives most of it, ESR may see separate lines. In, Ga and Zn count as bonded to O within 2.65, 2.35 and 2.5 Å, and to H within 2.45, 2.2 and 2.25, and H to O within 1.3.", "film's_making": "The film is modelled by 8 cubic, periodic and stoichiometric cells of 168 atoms, with no surface and no hydrogen of their own. A learned potential cooled each from a melt, at 10 K/ps from 1,900 to 700 K, in a swollen box that it then released, which left it less dense, with wider voids. r²SCAN relaxed the cells to zero pressure, though a cube keeps a shear stress of about 1 GPa, and aged them: it put a vacancy (neutral, and +2) or a proton at each O, or a hydride beside each metal atom, relaxed, undid that and relaxed again, and kept any form that was over 0.04 eV lower with no O–O or metal–metal bond. A wider search can still find lower ones. A sputtered or ALD film isn't made so, and its structure may differ.", "known_errors": "Such a form is almost never the stable one, and many sites have none. Of about 2,100, 99% lay over the mean of the two neighbouring charges in HSE06, and a neutral H atom by 1.7 to 3.2 eV. In eight small radicals in r²SCAN, each element's largest principal values were on average within 3% of those of PySCF with all electrons. In another, whose spin lies in a p orbital of O, r²SCAN's isotropic part there was 50% too large, and HSE06's 4%. At a Zn with spin in its d shell, the core's term that is left out can exceed the isotropic coupling. In six defects' cells in r²SCAN, four k-points moved the largest isotropic coupling by at most 3%, though in three the gap closed, so a larger cell, which wasn't tried, might not hold the electron so. LAK's and HSE06's values are at r²SCAN's structure, and would differ at their own. No second code has repeated a film.", "lab_check": "Against the largest principal values at ten nuclei, of interstitial Zn in ZnSe, H in CaF₂, muonium in MgO and the radicals ZnH, GaO and InO, HSE06's median miss was 5%, with eight within 30%, which passes our bars of 15% and three quarters. r²SCAN's was 5%, and LAK's 6%. But the only Ga and In among them, in GaO and InO, were 46 and 68% too small in HSE06, 30 and 44% in r²SCAN, and 10 and 12% in LAK. We found no measured coupling of a vacancy, or in a film.", "series": "Hyperfine couplings: oxygen vacancies in amorphous InGaZnO₄ of low density (4.75 g/cm³)", "cell": {"name": "cell 2, site 135", "atoms_with_no_defect": "In24 Ga24 Zn24 O96", "side_Å": 13.91, "film's_density_g/cm³": 4.75}, "charge": "+1", "metals_about_the_vacant_site_in_the_perfect_film": "GaZn2", "atoms_within_4_Å_of_the_defect_or_described_below,_by_their_numbers_in_this_cell,_xyz_in_Å": "the vacant site: 0.00 0.00 0.00; Ga 38: -0.33 0.27 -1.72; Zn 59: -2.13 0.01 1.43; Zn 55: 2.36 1.36 0.66; O 79: 1.09 2.60 -0.07; O 99: 1.27 0.65 -2.64; In 9: -1.00 2.84 -0.17; O 80: -0.83 2.06 -2.15; O 75: -1.90 -0.62 -2.37; O 138: -1.99 1.89 1.47; O 120: -3.07 -1.28 0.49; O 88: 2.60 0.09 2.17; O 147: 3.44 0.36 -0.61; Ga 47: -2.91 -1.79 -1.36; O 90: -1.80 -0.31 3.25; Ga 37: 3.11 0.67 -2.39; Ga 25: 0.82 2.50 -3.01; Zn 56: -2.94 0.48 -3.53", "electrons": "one more than O²⁻, OH⁻, H⁻ and H₂ need", "spin's_spread": {"r²SCAN": 0.023, "LAK": 0.025, "HSE06": 0.022}, "atom_with_the_most_spin_in_its_sphere": {"r²SCAN": "Ga 38", "LAK": "Ga 38", "HSE06": "Ga 38"}, "nuclei,_which_are_any_H_and_the_atoms_with_the_most_spin_or_contact_density": [{"nucleus": "⁶⁹Ga of atom 38", "neighbours": "O at 1.87, 1.90 and 1.92 Å; nearest metal Ga at 2.81 Å", "from_the_defect_Å": 1.77, "in_the_perfect_film": "O at 1.80, 1.86, 1.89 and 1.90 Å; nearest metal Ga at 2.79 Å", "moved_from_there_Å": 0.03, "spin_in_s,_p_and_d": {"r²SCAN": "0.152 0.117 0.005", "LAK": "0.152 0.111 0.004", "HSE06": "0.157 0.117 0.008"}, "isotropic_coupling_MHz": {"r²SCAN": 2964, "LAK": 3031, "HSE06": 3039}, "principal_values_MHz": {"r²SCAN": [2891, 2892, 3110], "LAK": [2955, 2956, 3181], "HSE06": [2962, 2964, 3189]}}, {"nucleus": "¹⁷O of atom 75", "neighbours_(and_how_many_O_each_metal_has)": "Ga at 1.85 Å (4 O), Zn at 1.91 Å (3 O), Ga at 1.92 Å (3 O)", "from_the_defect_Å": 3.1, "in_the_perfect_film": "Ga at 1.85 Å (4 O), Ga at 1.89 Å (4 O), Zn at 1.91 Å (3 O)", "moved_from_there_Å": 0.05, "spin_in_s,_p_and_d": {"r²SCAN": "0.011 0.065 0.000", "LAK": "0.011 0.070 0.000", "HSE06": "0.011 0.063 0.000"}, "isotropic_coupling_MHz": {"r²SCAN": -101, "LAK": -101, "HSE06": -100}, "principal_values_MHz": {"r²SCAN": [-87, -88, -128], "LAK": [-88, -88, -126], "HSE06": [-86, -87, -127]}}, {"nucleus": "¹⁷O of atom 99", "neighbours_(and_how_many_O_each_metal_has)": "Ga at 1.86 Å (4 O), Ga at 1.87 Å (3 O), Ga at 1.94 Å (4 O)", "from_the_defect_Å": 3.0, "in_the_perfect_film": "Ga at 1.85 Å (4 O), Ga at 1.86 Å (4 O), Ga at 1.93 Å (4 O)", "moved_from_there_Å": 0.08, "spin_in_s,_p_and_d": {"r²SCAN": "0.005 0.055 0.000", "LAK": "0.005 0.059 0.000", "HSE06": "0.005 0.053 0.000"}, "isotropic_coupling_MHz": {"r²SCAN": -45.5, "LAK": -47.7, "HSE06": -45.4}, "principal_values_MHz": {"r²SCAN": [-33.7, -33.9, -68.7], "LAK": [-36.1, -36.4, -70.8], "HSE06": [-33.8, -34.2, -68.1]}}, {"nucleus": "⁶⁷Zn of atom 56", "neighbours": "O at 1.86, 1.88 and 1.91 Å; nearest metal Ga at 3.06 Å", "from_the_defect_Å": 4.62, "in_the_perfect_film": "O at 1.87, 1.88 and 1.91 Å; nearest metal Ga at 3.06 Å", "moved_from_there_Å": 0.03, "spin_in_s,_p_and_d": {"r²SCAN": "0.004 0.003 0.001", "LAK": "0.004 0.003 0.001", "HSE06": "0.004 0.003 0.001"}, "isotropic_coupling_MHz": {"r²SCAN": 20.1, "LAK": 18.2, "HSE06": 17.1}, "principal_values_MHz": {"r²SCAN": [19.1, 19.9, 21.2], "LAK": [17.3, 18.0, 19.4], "HSE06": [16.3, 16.9, 18.2]}}, {"nucleus": "⁶⁹Ga of atom 25", "neighbours": "O at 1.84, 1.86, 1.91 and 1.94 Å; nearest metal Ga at 2.81 Å", "from_the_defect_Å": 3.99, "in_the_perfect_film": "O at 1.84, 1.85, 1.89 and 1.93 Å; nearest metal Ga at 2.79 Å", "moved_from_there_Å": 0.06, "spin_in_s,_p_and_d": {"r²SCAN": "0.002 -0.001 0.002", "LAK": "0.001 -0.001 0.002", "HSE06": "0.002 -0.001 0.002"}, "isotropic_coupling_MHz": {"r²SCAN": 33.4, "LAK": 28.3, "HSE06": 33.6}, "principal_values_MHz": {"r²SCAN": [32.1, 33.2, 35.0], "LAK": [26.8, 28.3, 29.8], "HSE06": [32.2, 33.3, 35.2]}}, {"nucleus": "¹¹⁵In of atom 9", "neighbours": "O at 2.09, 2.11, 2.14, 2.14 and 2.29 Å; nearest metal Ga at 3.08 Å", "from_the_defect_Å": 3.02, "in_the_perfect_film": "O at 2.09, 2.10, 2.12, 2.15 and 2.31 Å; nearest metal Ga at 3.09 Å", "moved_from_there_Å": 0.04, "spin_in_s,_p_and_d": {"r²SCAN": "-0.001 -0.002 0.001", "LAK": "-0.001 -0.003 0.001", "HSE06": "-0.001 -0.001 0.001"}, "isotropic_coupling_MHz": {"r²SCAN": -22.1, "LAK": -32.7, "HSE06": -16.5}, "principal_values_MHz": {"r²SCAN": [-19.7, -22.5, -24.0], "LAK": [-30.2, -33.0, -34.9], "HSE06": [-13.3, -17.4, -18.9]}}], "ESR_pattern's_standard_deviation_mT": {"whole": {"r²SCAN": 118.5, "LAK": 121.2, "HSE06": 121.5}, "without_the_nucleus_that_adds_most": {"r²SCAN": 3.3, "LAK": 3.9, "HSE06": 2.6}}, "run_times": ["r²SCAN single point with spin, and hyperfine couplings, in VASP (167 atoms): 1,983 s on 16 vCPUs (Intel Xeon).", "LAK single point with spin, and hyperfine couplings, in VASP (167 atoms): 2,698 s on 16 vCPUs (AMD EPYC).", "HSE06 single point with spin, and hyperfine couplings, in VASP (167 atoms): 4,622 s on 32 vCPUs (AMD EPYC)."]}